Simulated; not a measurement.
{"formula": "SmSI", "space_group": "R-3m", "property": "refractive index and optical absorption", "method": {"name": "r²SCAN+rVV10 by independent particles, moved to HSE06's gap, without excitons, local fields, phonons or spin–orbit coupling", "program": "our DFT code"}, "notes": ["Local fields would lower the index and the absorption most for light polarised perpendicular to its layers. In our tests on four layered semiconductors, that index less the one within the layers was 0.2 to 0.6 too high, so a large birefringence may be half the real one, and a small one many times too small or of the wrong sign. If p, d or f levels of I form a band edge, spin–orbit coupling mixes them, which can shrink the spread between polarisations. The 4f electrons of Sm are held in the core, so every transition from or to them is missing, and the real crystal can absorb light below these onsets.", "The onsets share the error of HSE06's gap. In our tests on six semiconductors with 4f electrons in the core, HSE06's gap was narrower than the measured one, mostly an edge of absorption, by 0.35 eV on average and by up to 0.6.", "The remaining notes are on the crystal's structure and ground state.", "Sm is calculated as trivalent, with its 4f electrons held in the core, so their moment and levels are left out. Its PAW file is pslibrary's, regenerated with an added f projector that was set by agreement with VASP.", "The gap in r²SCAN+rVV10 is usually too narrow, but the 4f levels that are left out, above all Pr's and Tb's, can really lie inside a wide gap, and make the real one narrower still.", "With spin–orbit coupling a gap in r²SCAN+rVV10 is usually too narrow, so it needn't be nearer the real one than the gap without.", "The ground state's values with spin–orbit coupling are our DFT code's without it, plus the changes that VASP finds in r²SCAN, since our DFT code can't add it with our PAW files that hold 4f electrons in the core."], "caution": "Some of these results are doubtful; see the notes after them.", "structure": {"cell": {"a": 4.552, "c": 32.735}, "sites": [["Sm", "6c", 0, 0, 0.1119], ["S", "6c", 0, 0, 0.1982], ["I", "6c", 0, 0, 0.3842]], "relaxed_in": "r²SCAN+rVV10", "starting_structure": "a measured one from the Crystallography Open Database"}, "values": {"refractive_index_at_long_wavelengths": 2.25, "electronic_permittivity": 5.07, "refractive_index_at_589_nm": 2.36, "refractive_index_at_589_nm_by_polarisation": {"across c": 2.38, "along c": 2.31}, "birefringence_at_long_wavelengths": 0.051, "birefringence_at_589_nm": 0.063, "abbe_number": 16, "onset_of_direct_absorption_at_1_per_μm_eV": 3.64, "onset_above_band_gap_eV": 0.35, "onset_of_direct_absorption_at_10_per_μm_eV": 4.2, "direct_absorption_at_589_nm_per_μm": 0, "efficiency_of_an_ideal_solar_cell_0.5_μm_thick_by_direct_absorption_percent": 0.7}, "ground_state": {"method": "r²SCAN+rVV10", "program": "our DFT code", "energy_above_hull_meV_per_atom": 0, "magnetic_order_without_4f_moments": "none"}, "notes_on_the_results": {"notes": ["Every transition is moved up by 0.59 eV, which makes the least direct gap 3.61 eV, as in HSE06. The band gap in HSE06 is 3.29 eV, and without phonons nothing is absorbed between the two.", "The transition across r²SCAN+rVV10's least direct gap, at Γ, is allowed: its Kane energy 2|p|²/m is 1.69 eV, as a mean over polarisations (2.5 across c and 0.00 along c). That is summed over the 2 transitions within about 0.03 eV of the lowest.", "Some polarisation reaches 1 per μm at 3.63 eV, and at 3.89 eV all of them do, a spread of 0.26 eV. By axis, it is first reached at 3.63 eV across c and 3.89 eV along c.", "Up to 11 eV, the mean ε₂, smoothed, has a peak of 10 at 6.7 eV.", "Spin–orbit coupling, which is left out, narrows the least direct gap by an estimated 0.11 eV, and may move the onsets by as much.", "The remaining notes are on the crystal's structure and ground state.", "The ground state's band edges weren't searched for again with spin–orbit coupling, so its gap with that may be too wide."], "on_the_method": {"known_error": "We have no test with 4f electrons held in the core, and in our tests on 54 other crystals with direct gaps over 1.2 eV, it missed the refractive index measured below the gap by 3% on average."}}, "run_times": {"this_property": ["Our DFT code, HSE06 single point with band energies (6 atoms, 50 k-points, bands at 3 k-points): 36 s on 16 vCPUs (AMD EPYC).", "Our DFT code, r²SCAN+rVV10 single point with independent-particle optics, 2 runs (6 atoms, 100 k-points): 15 s (1 k-point for the optics, 25 empty bands) and 74 s (45 empty bands) on 4 vCPUs (AMD EPYC).", "Together these used 16 vCPU-minutes."]}}